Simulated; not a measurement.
{"formula": "Sc6Pd5Au", "space_group": "Cmmm", "property": "relaxed structure and formation energy", "method": {"name": "r²SCAN", "program": "dft", "known_error": "On alloys and other crystals with few anions or none in our tests, it missed measured formation enthalpies by 0.05 eV per atom and volumes by 1.5% on average. Its competing phases and elements may have used any of our builds. Put on one zero, their energies agreed within 0.13 meV per atom in nine of ten, but about one magnetic run in fifty ended in another state."}, "notes": ["A learned potential took the relaxation's first steps, and DFT finished it. No distortion of lower symmetry was looked for, except any that an order of spins or orbitals brings, so the crystal may be unstable against one.", "The values with spin–orbit coupling rest on a further run, with no atom moved. All the others leave it out.", "The hull is built from a list of measured and predicted phases of these elements, in the same method. Most of those were relaxed by a learned potential and then loosely by DFT, which in a few left the potential's cell as it was.", "In our tests the cohesive energies of 22 transition metals missed by 0.4 eV per atom on average, and a compound carries its elements' errors in proportion.", "The states at the Fermi level are averaged over about 0.1 eV.", "A label such as Sc1 counts that element's sites, in the structure's order.", "The formation energy is relative to hcp Sc (ferromagnetic in r²SCAN, unlike the real metal; the moments lower that metal by about 40 meV per Sc atom), fcc Pd (ferromagnetic in r²SCAN, unlike the real metal; the moments lower that metal by about 10 meV per Pd atom) and fcc Au.", "Our list of phases has no other structure of this formula, so none was compared."], "structure": {"cell": {"a": 4.68, "b": 14.043, "c": 6.623}, "sites": [["Sc", "4k", 0, 0, 0.2468], ["Sc", "8n", 0, 0.3319, 0.2483], ["Pd", "2b", 0.5, 0, 0], ["Pd", "4i", 0, 0.1654, 0], ["Pd", "4j", 0, 0.1697, 0.5], ["Au", "2c", 0.5, 0, 0.5]], "relaxed_in": "r²SCAN", "before_relaxation": {"source": "a calculated one from the Alexandria database", "space_group": "Cmmm", "cell": {"a": 4.707, "b": 14.095, "c": 6.674}, "sites": [["Sc", "4k", 0, 0, 0.2464], ["Sc", "8n", 0, 0.332, 0.248], ["Pd", "2b", 0.5, 0, 0], ["Pd", "4i", 0, 0.1652, 0], ["Pd", "4j", 0, 0.169, 0.5], ["Au", "2c", 0.5, 0, 0.5]]}}, "values": {"formation_energy_eV_per_atom": -0.896, "energy_above_hull_meV_per_atom": 4, "cohesive_energy_eV_per_atom": 4.9, "band_gap_eV": 0.0, "states_at_fermi_level_per_eV_per_atom": 0.63, "unenhanced_sommerfeld_coefficient_mJ_per_K2_per_mol_of_atoms": 1.48, "density_g_per_cm3": 7.62, "volume_Å3_per_atom": 18.14, "magnetic_order": "none", "formation_energy_with_spin_orbit_eV_per_atom": -0.9, "band_gap_with_spin_orbit_eV": 0.0, "states_at_fermi_level_with_spin_orbit_per_eV_per_atom": 0.62, "dimensions_of_bonding": 3, "is_polar": false, "nearest_neighbours_Å": {"Sc–Pd": 2.82, "Sc–Au": 2.88}, "neighbours": {"Sc1": "6 Pd (2 at 2.84, 2 at 2.85 and 2 at 2.91 Å), 2 Au at 2.88 Å and 6 Sc (1 at 3.27, 4 at 3.32 and 1 at 3.35 Å)", "Sc2": "7 Pd at 2.82 to 2.88 Å, 1 Au at 2.89 Å and 6 Sc at 3.28 to 3.33 Å", "Pd1": "8 Sc (4 at 2.85 and 4 at 2.88 Å), 4 Pd at 3.30 Å and 2 Au at 3.31 Å", "Pd2": "8 Sc (2 at 2.84 and 6 at 2.86 Å) and 6 Pd (2 at 3.30, 2 at 3.31 and 2 at 3.33 Å)", "Pd3": "8 Sc (2 at 2.82, 4 at 2.87 and 2 at 2.91 Å), 4 Pd (2 at 3.25 and 2 at 3.31 Å) and 2 Au at 3.34 Å", "Au": "8 Sc (4 at 2.88 and 4 at 2.89 Å) and 6 Pd (2 at 3.31 and 4 at 3.34 Å)"}, "lowest_mixture_of_other_formulas": [{"formula": "ScPd", "space_group": "Pm-3m", "share_of_atoms": 0.833, "formation_energy_eV_per_atom": -0.908, "structure_is_from": "the Materials Project"}, {"formula": "ScAu", "space_group": "Cmcm", "share_of_atoms": 0.167, "formation_energy_eV_per_atom": -0.86, "structure_is_by_analogy": true}], "energy_above_that_mixture_meV_per_atom": 4}, "notes_on_the_results": {"notes": ["The ScAu in the mixture lies 5 meV per atom below a measured form, which is in space group Pm-3m (COD 1510291).", "The relaxed crystal is itself among the listed phases, one from Alexandria.", "No lower state came from starting with parallel or opposed spins."]}, "run_times": {"relaxation_and_ground_state": ["The learned potential PET-MAD, first guess at the structure, which DFT may not use (12 atoms): 10 s on 4 vCPUs (Intel Xeon).", "r²SCAN single point, 10 runs (12 atoms): from 11 s (144 k-points, light settings) to 55 s (144 k-points, spin-polarised, light settings) on 4 vCPUs (Intel Xeon), summing to 5.1 min.", "r²SCAN single point, 3 runs: from 19 s (12 atoms, 432 k-points) to 27 s (12 atoms, 144 k-points, spin-polarised, light settings) on 16 vCPUs (Intel Xeon), summing to 72 s.", "r²SCAN relaxation (12 atoms, 200 k-points, 4 steps): 15 s on 16 vCPUs (Intel Xeon).", "r²SCAN single point with band energies (12 atoms, 192 k-points, bands at 188 k-points): 34 s on 16 vCPUs (Intel Xeon).", "r²SCAN single point with density of states (12 atoms, 72 k-points, 576-point k-mesh for the density of states): 8 s on 16 vCPUs (Intel Xeon).", "r²SCAN+SOC single point with density of states (12 atoms, 72 k-points, 576-point k-mesh for the density of states): 35 s on 16 vCPUs (Intel Xeon).", "Together these used 65 vCPU-minutes."]}}